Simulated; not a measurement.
{"formula": "Co5Ru", "space_group": "Amm2", "property": "electric field gradients and quadrupole couplings", "method": {"name": "r²SCAN", "program": "dft", "known_error": "In our tests on 74 crystals, none a known magnet or with a U, 83 quadrupole couplings lay typically 10% from the measured ones, but small ones can be far off, and in four salts with nearly degenerate d orbitals Fe's Mössbauer splittings were mostly 1.6 to 3 times too large."}, "notes": ["The gradients are for atoms at rest. Vzz is the tensor's principal value of largest size. A coupling is the size of eQVzz/h, for the isotope's tabulated quadrupole moment Q (Stone, IAEA, INDC(NDS)-0833, 2021). A site's number counts its element's sites in the structure's order.", "The gradients are those of the magnetic state, whose order, uneven filling of the orbitals or slight distortion can give a site a gradient or an asymmetry that the structure's symmetry forbids. Where it makes a site's atoms differ, the largest is given. An NQR line leaves out the hyperfine field of that order, which would split it.", "The remaining notes are on the crystal's structure and ground state.", "r²SCAN puts the magnetic metals Cr, Fe and Co too low in energy beside many of their compounds, so one that has been made can seem unstable, most of all where that element is among its competing phases.", "r²SCAN can give a metal moments that are too large, or that the real one lacks, and can choose the wrong order."], "caution": "Some of these results are doubtful; see the notes after them.", "structure": {"cell": {"a": 4.102, "b": 2.52, "c": 13.073}, "sites": [["Co", "2a", 0, 0, 0], ["Co", "2a", 0, 0, 0.3261], ["Co", "2a", 0, 0, 0.6616], ["Co", "2b", 0.5, 0, 0.1156], ["Co", "2b", 0.5, 0, 0.7723], ["Ru", "2b", 0.5, 0, 0.4436]], "relaxed_in": "r²SCAN", "starting_structure": "a calculated one from the Alexandria database"}, "values": {"sites": {"Co1": {"Vzz_1e21_V_per_m2": -2.03, "asymmetry": 0.2, "Vzz_axis": "along a", "isotope": "59Co", "quadrupole_coupling_size_MHz": 20.7, "highest_NQR_line_MHz": 4.41}, "Co2": {"Vzz_1e21_V_per_m2": 0.98, "asymmetry": 0.96, "Vzz_axis": "along b (towards a neighbouring Co)", "isotope": "59Co", "quadrupole_coupling_size_MHz": 9.93, "highest_NQR_line_MHz": 1.92}, "Co3": {"Vzz_1e21_V_per_m2": 0.96, "asymmetry": 0.62, "Vzz_axis": "along a", "isotope": "59Co", "quadrupole_coupling_size_MHz": 9.73, "highest_NQR_line_MHz": 2.0}, "Co4": {"Vzz_1e21_V_per_m2": -1.71, "asymmetry": 0.89, "Vzz_axis": "along b (towards a neighbouring Co)", "isotope": "59Co", "quadrupole_coupling_size_MHz": 17.4, "highest_NQR_line_MHz": 3.41}, "Co5": {"Vzz_1e21_V_per_m2": -0.89, "asymmetry": 0.53, "Vzz_axis": "along c", "isotope": "59Co", "quadrupole_coupling_size_MHz": 9.0, "highest_NQR_line_MHz": 1.87}, "Ru": {"Vzz_1e21_V_per_m2": 5.55, "asymmetry": 0.21, "isotope": "101Ru", "quadrupole_coupling_size_MHz": 61.7, "highest_NQR_line_MHz": 18.4}}}, "ground_state": {"method": "r²SCAN", "program": "dft", "energy_above_hull_meV_per_atom": 125, "magnetic_order": "ferromagnetic"}, "notes_on_the_results": {"notes": ["By Löwdin's projections, Co1's d orbitals hold 7.75 electrons, and dxy + dx²−y² − (dxz + dyz)/2 − dz² is 0.00, with z along the axis of Vzz; Co2's d orbitals hold 7.73 electrons, and dxy + dx²−y² − (dxz + dyz)/2 − dz² is −0.01, with z along the axis of Vzz; Co4's d orbitals hold 7.75 electrons, and dxy + dx²−y² − (dxz + dyz)/2 − dz² is −0.06, with z along the axis of Vzz. These counts move charge from anions to cations, so they compare only between sites with like neighbours, and to about 0.03 electron. A positive imbalance makes Vzz more positive, but uneven p orbitals, which aren't counted, often outweigh it.", "At Ru, a coarser mesh of k-points may change the gradient by up to a quarter, or by 0.04 × 10²¹ V/m² where it is small.", "Where the asymmetry is near 1, Vzz's sign and axis say little."]}, "run_times": {"this_property": ["r²SCAN single point with electric field gradients, 2 runs (6 atoms, spin-polarised): 2.1 min (2,880 k-points) and 3.1 min (5,880 k-points) on 16 vCPUs (Intel Xeon).", "r²SCAN single point (6 atoms, 1,280 k-points, spin-polarised): 4.5 min on 4 vCPUs (Intel Xeon).", "Together these used 1.7 vCPU-hours."]}}